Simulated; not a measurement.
{"material": "Ge/Si₀.₂₁₈₇₅Ge₀.₇₈₁₂₅ on Si₀.₇₅Ge₀.₂₅(110)", "family": "junctions of silicon, germanium and tin", "design": {"substrate": "Si0.75Ge0.25", "face": "110", "first": "Ge", "second": "Si0.21875Ge0.78125"}, "junction": "Ge/Si₀.₂₁₈₇₅Ge₀.₇₈₁₂₅ on Si₀.₇₅Ge₀.₂₅(110)", "substrate": "Si0.75Ge0.25", "face": "110", "method": "VASP. Each layer is strained to the substrate's lattice and relaxed in r²SCAN+rVV10. Its band edges are HSE06's, plus the shift that spin–orbit coupling gives the valence edge in r²SCAN. A superlattice of the two, relaxed in r²SCAN, lines them up. An alloy's conduction edge is the centre of its lowest unfolded valley. Its valence edge comes from the centre of its cell's three top levels, split again by the standard three-band formula, with its parents' calculated splitting under this strain and the cell's own strength of spin–orbit coupling.", "check_against_measurements": {"summary": "Against 19 measured junctions on (001), the barrier for holes missed by 0.10 eV on average, which passed narrowly. Most were measured by only one laboratory each, 17 have pure silicon as one side, and only three differ in tin, by up to 10%. The four barriers for electrons all join silicon to alloys with at most 35% germanium, so those in germanium-rich or tin alloys are unchecked, as are junctions of germanium with its tin alloys, the (110) face and the gaps.", "properties": {"barrier for holes": {"bar": "met", "least_change_taken_as_resolved": "0.2 eV"}, "barrier for electrons": {"bar": "missed, with only four measured junctions against the six needed, though those were 0.05 eV off on average", "least_change_taken_as_resolved": "0.2 eV"}}}, "limits": "The atoms are at rest and the interfaces abrupt. Each layer is taken as coherent and uniform, whether or not it could be grown so. This method's gaps are mostly too small, by up to about 0.3 eV in cubic III–V compounds, 0.5 in cubic II–VI ones and 0.9 in ZnO, so it can close a narrow gap that is really open. Against the centre of the top levels in cells of 256 atoms, in r²SCAN without spin–orbit coupling, an alloy's valence edge was mostly within 0.04 eV, but up to 0.12 too low in alloys of very unlike anions, whose highest, partly localised level lay up to 0.18 above it. The small cell also mixes the valleys, so the conduction edge can lie 0.3 eV above the cell's lowest level, and is then uncertain by about 0.1.", "definition": "A barrier is the step in energy that a carrier meets in passing from the first layer into the second, as the mean of the superlattice's two interfaces. For electrons it is the second layer's conduction edge less the first's, and for holes the first layer's valence edge less the second's.", "barriers_eV": {"HSE06": {"electrons": -0.04, "holes": 0.231}, "HSE06 with spin–orbit coupling": {"electrons": -0.04, "holes": 0.239}}, "alignment_as_calculated": "of type II, with electrons in the second layer and holes in the first, whose edges lie 0.39 eV apart, though its smaller barrier is near enough to zero for the method's error to change the type", "first_layer": {"material": "Ge", "cell": "four atoms", "unstrained_a_by_Vegards_law_A": 5.65, "mean_strain_in_plane_percent": -2.9, "strain_along_growth_axis_percent": 1.56, "mean_tensile_stress_in_plane_GPa": -5.6, "mean_bond_lengths_A": {"Ge–Ge": 2.413}, "band_gap_eV": {"HSE06": 0.506, "HSE06 with spin–orbit coupling": 0.432}, "HSE06_valleys_above_conduction_edge_eV": {"L": [0.58, 0.58, 0.0, 0.0], "X": [0.59, 0.59, 0.01], "Δ": [0.39, 0.39, 0.02], "Γ": [0.55]}, "r2SCAN_splitting_of_top_two_valence_bands_eV": 0.158, "structure_before_relaxing": {"cell_A": [[3.879, 0.0, 0.0], [0.0, 5.486, 0.0], [0.0, 0.0, 4.066]], "symbols": ["Ge", "Ge", "Ge", "Ge"], "positions_A": [[0.0, 0.0, 1.017], [0.0, 1.372, 3.05], [1.94, 2.743, 3.05], [1.94, 4.114, 1.017]]}, "structure_after_relaxing": {"cell_A": [[3.879, 0.0, 0.0], [0.0, 5.486, 0.0], [0.0, 0.0, 4.057]], "symbols": ["Ge", "Ge", "Ge", "Ge"], "positions_A": [[0.0, 0.018, 1.014], [-0.0, 1.353, 3.043], [1.94, 2.761, 3.043], [1.94, 4.096, 1.014]]}}, "second_layer": {"material": "Si0.21875Ge0.78125", "cell": "one special quasirandom structure of 32 atoms", "unstrained_a_by_Vegards_law_A": 5.602, "mean_strain_in_plane_percent": -2.07, "strain_along_growth_axis_percent": 0.89, "mean_tensile_stress_in_plane_GPa": -3.9, "mean_bond_lengths_A": {"Ge–Ge": 2.417, "Si–Ge": 2.376, "Si–Si": 2.351}, "band_gap_eV": {"HSE06": 0.696, "HSE06 with spin–orbit coupling": 0.631}, "HSE06_valleys_above_conduction_edge_eV": {"Δ": [0.23, 0.23, 0.0], "X": [0.36, 0.37, 0.01], "L": [0.58, 0.58, 0.19, 0.19], "Γ": [1.05]}, "splitting_of_top_two_valence_bands_from_its_parents_under_this_strain_eV": 0.116, "small_cells_own_highest_level_above_the_valence_edge_eV": -0.008, "structure_before_relaxing": {"cell_A": [[7.758, 0.0, 0.0], [0.0, 10.972, 0.0], [0.0, 0.0, 8.023]], "symbols": ["Ge", "Si", "Ge", "Si", "Si", "Si", "Ge", "Ge", "Ge", "Si", "Ge", "Si", "Ge", "Ge", "Ge", "Ge", "Ge", "Ge", "Si", "Ge", "Ge", "Ge", "Ge", "Ge", "Ge", "Ge", "Ge", "Ge", "Ge", "Ge", "Ge", "Ge"], "positions_A": [[0.0, 0.0, 1.003], [0.0, 1.372, 3.008], [1.94, 2.743, 3.008], [1.94, 4.114, 1.003], [0.0, 0.0, 5.014], [0.0, 1.372, 7.02], [1.94, 2.743, 7.02], [1.94, 4.114, 5.014], [0.0, 5.486, 1.003], [0.0, 6.858, 3.008], [1.94, 8.229, 3.008], [1.94, 9.6, 1.003], [0.0, 5.486, 5.014], [0.0, 6.858, 7.02], [1.94, 8.229, 7.02], [1.94, 9.6, 5.014], [3.879, 0.0, 1.003], [3.879, 1.372, 3.008], [5.819, 2.743, 3.008], [5.819, 4.114, 1.003], [3.879, 0.0, 5.014], [3.879, 1.372, 7.02], [5.819, 2.743, 7.02], [5.819, 4.114, 5.014], [3.879, 5.486, 1.003], [3.879, 6.858, 3.008], [5.819, 8.229, 3.008], [5.819, 9.6, 1.003], [3.879, 5.486, 5.014], [3.879, 6.858, 7.02], [5.819, 8.229, 7.02], [5.819, 9.6, 5.014]]}, "structure_after_relaxing": {"cell_A": [[7.758, 0.0, 0.0], [0.0, 10.972, 0.0], [0.0, 0.0, 7.993]], "symbols": ["Ge", "Si", "Ge", "Si", "Si", "Si", "Ge", "Ge", "Ge", "Si", "Ge", "Si", "Ge", "Ge", "Ge", "Ge", "Ge", "Ge", "Si", "Ge", "Ge", "Ge", "Ge", "Ge", "Ge", "Ge", "Ge", "Ge", "Ge", "Ge", "Ge", "Ge"], "positions_A": [[0.02, 0.041, 1.002], [-0.016, 1.36, 3.015], [1.908, 2.75, 2.973], [1.923, 4.095, 1.004], [0.002, 0.064, 4.992], [0.008, 1.34, 6.976], [1.903, 2.756, 7.019], [1.929, 4.095, 4.992], [0.022, 5.494, 1.031], [0.009, 6.849, 2.99], [1.906, 8.255, 2.973], [1.924, 9.603, 1.006], [0.002, 5.52, 4.963], [0.003, 6.837, 7.0], [1.931, 8.273, 7.017], [1.901, 9.621, 4.989], [3.856, -0.013, 1.007], [3.896, 1.381, 2.989], [5.849, 2.719, 2.997], [5.837, 4.068, 1.03], [3.877, 0.018, 4.988], [3.871, 1.361, 7.002], [5.854, 2.728, 6.993], [5.832, 4.075, 4.964], [3.86, 5.456, 1.004], [3.871, 6.852, 2.993], [5.852, 8.224, 2.998], [5.831, 9.593, 1.003], [3.88, 5.485, 4.991], [3.875, 6.844, 6.998], [5.826, 8.246, 6.993], [5.857, 9.618, 4.992]]}}, "superlattice_before_relaxing": {"cell_A": [[7.758, 0.0, 0.0], [0.0, 10.972, 0.0], [0.0, 0.0, 32.215]], "symbols": ["Ge", "Ge", "Ge", "Ge", "Ge", "Ge", "Ge", "Ge", "Ge", "Ge", "Ge", "Ge", "Ge", "Ge", "Ge", "Ge", "Ge", "Ge", "Ge", "Ge", "Ge", "Ge", "Ge", "Ge", "Ge", "Ge", "Ge", "Ge", "Ge", "Ge", "Ge", "Ge", "Ge", "Ge", "Ge", "Ge", "Ge", "Ge", "Ge", "Ge", "Ge", "Ge", "Ge", "Ge", "Ge", "Ge", "Ge", "Ge", "Ge", "Ge", "Ge", "Ge", "Ge", "Ge", "Ge", "Ge", "Ge", "Ge", "Ge", "Ge", "Ge", "Ge", "Ge", "Ge", "Ge", "Si", "Ge", "Si", "Si", "Si", "Ge", "Ge", "Ge", "Si", "Ge", "Si", "Ge", "Ge", "Ge", "Ge", "Ge", "Ge", "Si", "Ge", "Ge", "Ge", "Ge", "Ge", "Ge", "Ge", "Ge", "Ge", "Ge", "Ge", "Ge", "Ge", "Ge", "Si", "Ge", "Si", "Si", "Si", "Ge", "Ge", "Ge", "Si", "Ge", "Si", "Ge", "Ge", "Ge", "Ge", "Ge", "Ge", "Si", "Ge", "Ge", "Ge", "Ge", "Ge", "Ge", "Ge", "Ge", "Ge", "Ge", "Ge", "Ge", "Ge"], "positions_A": [[0.0, 0.018, 1.014], [0.0, 1.353, 3.043], [1.94, 2.761, 3.043], [1.94, 4.096, 1.014], [0.0, 0.018, 5.072], [0.0, 1.353, 7.1], [1.94, 2.761, 7.1], [1.94, 4.096, 5.072], [0.0, 0.018, 9.129], [0.0, 1.353, 11.158], [1.94, 2.761, 11.158], [1.94, 4.096, 9.129], [0.0, 0.018, 13.186], [0.0, 1.353, 15.215], [1.94, 2.761, 15.215], [1.94, 4.096, 13.186], [0.0, 5.504, 1.014], [0.0, 6.839, 3.043], [1.94, 8.247, 3.043], [1.94, 9.582, 1.014], [0.0, 5.504, 5.072], [0.0, 6.839, 7.1], [1.94, 8.247, 7.1], [1.94, 9.582, 5.072], [0.0, 5.504, 9.129], [0.0, 6.839, 11.158], [1.94, 8.247, 11.158], [1.94, 9.582, 9.129], [0.0, 5.504, 13.186], [0.0, 6.839, 15.215], [1.94, 8.247, 15.215], [1.94, 9.582, 13.186], [3.879, 0.018, 1.014], [3.879, 1.353, 3.043], [5.819, 2.761, 3.043], [5.819, 4.096, 1.014], [3.879, 0.018, 5.072], [3.879, 1.353, 7.1], [5.819, 2.761, 7.1], [5.819, 4.096, 5.072], [3.879, 0.018, 9.129], [3.879, 1.353, 11.158], [5.819, 2.761, 11.158], [5.819, 4.096, 9.129], [3.879, 0.018, 13.186], [3.879, 1.353, 15.215], [5.819, 2.761, 15.215], [5.819, 4.096, 13.186], [3.879, 5.504, 1.014], [3.879, 6.839, 3.043], [5.819, 8.247, 3.043], [5.819, 9.582, 1.014], [3.879, 5.504, 5.072], [3.879, 6.839, 7.1], [5.819, 8.247, 7.1], [5.819, 9.582, 5.072], [3.879, 5.504, 9.129], [3.879, 6.839, 11.158], [5.819, 8.247, 11.158], [5.819, 9.582, 9.129], [3.879, 5.504, 13.186], [3.879, 6.839, 15.215], [5.819, 8.247, 15.215], [5.819, 9.582, 13.186], [0.02, 0.041, 17.231], [7.743, 1.36, 19.244], [1.908, 2.75, 19.203], [1.923, 4.095, 17.233], [0.002, 0.064, 21.222], [0.008, 1.34, 23.205], [1.903, 2.756, 23.248], [1.929, 4.095, 21.221], [0.022, 5.494, 17.26], [0.009, 6.849, 19.219], [1.906, 8.255, 19.202], [1.924, 9.603, 17.235], [0.002, 5.52, 21.193], [0.003, 6.837, 23.23], [1.931, 8.273, 23.246], [1.901, 9.621, 21.218], [3.856, 10.959, 17.237], [3.896, 1.381, 19.219], [5.849, 2.719, 19.226], [5.837, 4.068, 17.259], [3.877, 0.018, 21.217], [3.871, 1.361, 23.231], [5.854, 2.728, 23.223], [5.832, 4.075, 21.193], [3.86, 5.456, 17.233], [3.871, 6.852, 19.222], [5.852, 8.224, 19.227], [5.831, 9.593, 17.232], [3.88, 5.485, 21.221], [3.875, 6.844, 23.227], [5.826, 8.246, 23.222], [5.857, 9.618, 21.221], [0.02, 0.041, 25.224], [7.743, 1.36, 27.237], [1.908, 2.75, 27.195], [1.923, 4.095, 25.226], [0.002, 0.064, 29.214], [0.008, 1.34, 31.198], [1.903, 2.756, 31.241], [1.929, 4.095, 29.214], [0.022, 5.494, 25.253], [0.009, 6.849, 27.212], [1.906, 8.255, 27.195], [1.924, 9.603, 25.228], [0.002, 5.52, 29.185], [0.003, 6.837, 31.222], [1.931, 8.273, 31.239], [1.901, 9.621, 29.211], [3.856, 10.959, 25.229], [3.896, 1.381, 27.211], [5.849, 2.719, 27.219], [5.837, 4.068, 25.252], [3.877, 0.018, 29.21], [3.871, 1.361, 31.224], [5.854, 2.728, 31.215], [5.832, 4.075, 29.186], [3.86, 5.456, 25.226], [3.871, 6.852, 27.215], [5.852, 8.224, 27.22], [5.831, 9.593, 25.225], [3.88, 5.485, 29.213], [3.875, 6.844, 31.22], [5.826, 8.246, 31.215], [5.857, 9.618, 29.214]]}, "superlattice_after_relaxing": {"cell_A": [[7.758, 0.0, 0.0], [0.0, 10.972, 0.0], [0.0, 0.0, 32.215]], "symbols": ["Ge", "Ge", "Ge", "Ge", "Ge", "Ge", "Ge", "Ge", "Ge", "Ge", "Ge", "Ge", "Ge", "Ge", "Ge", "Ge", "Ge", "Ge", "Ge", "Ge", "Ge", "Ge", "Ge", "Ge", "Ge", "Ge", "Ge", "Ge", "Ge", "Ge", "Ge", "Ge", "Ge", "Ge", "Ge", "Ge", "Ge", "Ge", "Ge", "Ge", "Ge", "Ge", "Ge", "Ge", "Ge", "Ge", "Ge", "Ge", "Ge", "Ge", "Ge", "Ge", "Ge", "Ge", "Ge", "Ge", "Ge", "Ge", "Ge", "Ge", "Ge", "Ge", "Ge", "Ge", "Ge", "Si", "Ge", "Si", "Si", "Si", "Ge", "Ge", "Ge", "Si", "Ge", "Si", "Ge", "Ge", "Ge", "Ge", "Ge", "Ge", "Si", "Ge", "Ge", "Ge", "Ge", "Ge", "Ge", "Ge", "Ge", "Ge", "Ge", "Ge", "Ge", "Ge", "Ge", "Si", "Ge", "Si", "Si", "Si", "Ge", "Ge", "Ge", "Si", "Ge", "Si", "Ge", "Ge", "Ge", "Ge", "Ge", "Ge", "Si", "Ge", "Ge", "Ge", "Ge", "Ge", "Ge", "Ge", "Ge", "Ge", "Ge", "Ge", "Ge", "Ge"], "positions_A": [[0.001, 0.038, 0.976], [0.001, 1.355, 3.027], [1.94, 2.763, 3.051], [1.935, 4.089, 1.018], [0.0, 0.019, 5.062], [0.0, 1.353, 7.097], [1.939, 2.763, 7.107], [1.94, 4.099, 5.079], [0.0, 0.022, 9.133], [-0.001, 1.353, 11.168], [1.94, 2.761, 11.167], [1.939, 4.097, 9.138], [0.004, 0.018, 13.202], [0.009, 1.357, 15.232], [1.938, 2.786, 15.241], [1.941, 4.096, 13.194], [0.0, 5.503, 1.026], [0.0, 6.84, 3.051], [1.939, 8.249, 3.046], [1.936, 9.588, 1.019], [0.0, 5.506, 5.08], [0.0, 6.84, 7.108], [1.939, 8.25, 7.108], [1.94, 9.582, 5.076], [0.0, 5.506, 9.137], [-0.001, 6.841, 11.165], [1.94, 8.248, 11.168], [1.939, 9.584, 9.138], [0.004, 5.505, 13.193], [0.008, 6.837, 15.222], [1.937, 8.268, 15.25], [1.942, 9.579, 13.2], [3.879, 0.019, 1.03], [3.879, 1.355, 3.055], [5.819, 2.763, 3.047], [5.824, 4.09, 1.012], [3.879, 0.019, 5.081], [3.879, 1.355, 7.107], [5.819, 2.763, 7.105], [5.819, 4.098, 5.076], [3.88, 0.02, 9.134], [3.88, 1.355, 11.161], [5.819, 2.765, 11.168], [5.82, 4.096, 9.136], [3.876, 0.023, 13.189], [3.87, 1.356, 15.218], [5.82, 2.754, 15.224], [5.817, 4.1, 13.2], [3.879, 5.499, 1.01], [3.88, 6.837, 3.041], [5.82, 8.249, 3.05], [5.824, 9.591, 1.028], [3.879, 5.508, 5.075], [3.879, 6.841, 7.105], [5.82, 8.249, 7.106], [5.818, 9.582, 5.078], [3.88, 5.505, 9.133], [3.88, 6.841, 11.161], [5.819, 8.252, 11.161], [5.819, 9.585, 9.133], [3.876, 5.511, 13.191], [3.871, 6.834, 15.229], [5.82, 8.235, 15.209], [5.817, 9.584, 13.191], [0.02, 0.021, 17.268], [7.742, 1.358, 19.258], [1.907, 2.747, 19.192], [1.928, 4.101, 17.229], [0.002, 0.066, 21.23], [0.007, 1.34, 23.207], [1.902, 2.755, 23.241], [1.928, 4.091, 21.212], [0.022, 5.495, 17.25], [0.01, 6.848, 19.211], [1.905, 8.254, 19.199], [1.927, 9.598, 17.231], [0.002, 5.518, 21.185], [0.004, 6.836, 23.223], [1.931, 8.272, 23.239], [1.9, 9.622, 21.213], [3.856, 10.957, 17.222], [3.897, 1.381, 19.206], [5.85, 2.717, 19.222], [5.833, 4.074, 17.262], [3.877, 0.018, 21.208], [3.871, 1.36, 23.226], [5.855, 2.727, 23.217], [5.832, 4.073, 21.187], [3.859, 5.46, 17.238], [3.869, 6.856, 19.224], [5.852, 8.222, 19.22], [5.828, 9.584, 17.218], [3.879, 5.482, 21.216], [3.874, 6.843, 23.223], [5.826, 8.246, 23.215], [5.858, 9.62, 21.214], [0.021, 0.038, 25.22], [7.743, 1.36, 27.226], [1.907, 2.749, 27.186], [1.923, 4.094, 25.218], [-0.002, 0.066, 29.199], [-0.002, 1.335, 31.18], [1.904, 2.729, 31.216], [1.927, 4.092, 29.207], [0.022, 5.492, 25.247], [0.01, 6.847, 27.205], [1.904, 8.255, 27.185], [1.924, 9.601, 25.219], [-0.001, 5.518, 29.179], [-0.003, 6.839, 31.216], [1.933, 8.253, 31.206], [1.898, 9.624, 29.198], [3.856, 10.957, 25.225], [3.896, 1.381, 27.208], [5.85, 2.715, 27.208], [5.836, 4.067, 25.246], [3.88, 0.013, 29.208], [3.881, 1.358, 31.222], [5.854, 2.735, 31.206], [5.834, 4.071, 29.171], [3.859, 5.454, 25.222], [3.868, 6.85, 27.212], [5.852, 8.219, 27.217], [5.831, 9.59, 25.222], [3.883, 5.477, 29.208], [3.883, 6.85, 31.206], [5.826, 8.259, 31.22], [5.86, 9.618, 29.208]]}, "run_times": ["r²SCAN+rVV10 relaxation of a strained layer in VASP, 2 runs (4 to 32 atoms): 198 to 1,444 s each on 16 vCPUs (AMD EPYC, Intel Xeon).", "r²SCAN and HSE06 levels of a strained layer in VASP, 2 runs (4 to 32 atoms): 234 to 3,837 s each on 16 vCPUs (AMD EPYC, Intel Xeon).", "r²SCAN levels of a strained layer, without and with spin–orbit coupling, in VASP, 2 runs (4 to 32 atoms): 76 to 798 s each on 16 vCPUs (AMD EPYC, Intel Xeon).", "r²SCAN relaxation of the superlattice in VASP (128 atoms): 1,959 s on 60 vCPUs (AMD EPYC)."]}